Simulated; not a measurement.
{"formula": "Cr4USe8", "space_group": "R-3m", "property": "band gap", "method": {"name": "HSE06, without phonons or spin–orbit coupling", "program": "dft", "known_error": "We have no test on such magnets, and in our tests on four magnetic dioxides of actinides HSE06 missed the measured gap by 0.3 eV on average."}, "notes": ["The least direct gap is taken within one spin.", "HSE06 can open a false gap in a magnetic chalcogenide, pnictide or intermetallic compound of V, Cr, Fe, Co or Ni that is really a metal, or make a real gap far too wide: in one of our tests three times the measured one.", "HSE06 with spin–orbit coupling isn't set up here for magnets.", "Spin–orbit coupling, which is left out, splits a partly filled f shell, and may change this gap markedly.", "Coordinates of k are in the reciprocal axes of the conventional cell.", "The remaining notes are on the crystal's structure and ground state.", "A partly filled 5f shell has several states in r²SCAN, and a calculation can end in one that is up to 0.1 eV per atom above the lowest, with another gap and another ranking of the magnetic orders.", "The ground state's moments on uranium are the spins alone, without the orbital moments that spin–orbit coupling brings. The real moments on uranium, and their order, may be quite different, or they may vanish.", "r²SCAN puts the filled 5f levels of uranium too high and the empty ones too low, which can close a gap, and then makes its magnetic order unreliable.", "Without a U, r²SCAN can turn an insulating sulfide or selenide with moments into a metal, as r²SCAN did GaV₄S₈ in our tests, though most such metals had no gap in HSE06 either.", "r²SCAN can give a metal moments that are too large, or that the real one lacks, and can choose the wrong order."], "caution": "Some of these results are doubtful; see the notes after them.", "structure": {"cell": {"a": 7.372, "c": 19.263}, "sites": [["Cr", "3a", 0, 0, 0], ["Cr", "9e", 0.5, 0, 0], ["U", "3b", 0, 0, 0.5], ["Se", "6c", 0, 0, 0.2616], ["Se", "18h", 0.1642, 0.8358, 0.073]], "relaxed_in": "r²SCAN", "starting_structure": "a calculated one from the Alexandria database"}, "values": {"band_gap_eV": 0.66, "gap_type": "indirect", "valence_top_at": "Γ", "conduction_bottom_at": "zone-boundary point k = (0, 0, 1.5)", "least_direct_gap_eV": 0.7, "least_direct_gap_at": "zone-boundary point k = (0, 0, 1.5)", "band_gap_with_spin_orbit_eV": null}, "ground_state": {"method": "r²SCAN", "program": "dft", "energy_above_hull_meV_per_atom": 38, "band_gap_eV": 0.0, "band_gap_with_spin_orbit_eV": 0.0, "magnetic_order": "ferromagnetic"}, "notes_on_the_results": {"notes": ["Both edges belong to the majority spin.", "HSE06's state is the lower of two that were found with the d or f orbitals filled differently, by 20 meV per atom.", "The structure was relaxed as a metal's, since r²SCAN leaves it no gap.", "The remaining notes are on the crystal's structure and ground state.", "The gap depends on the magnetic order: on the k-points of the final runs in r²SCAN, an order with opposed spins at +6.0 meV per Cr or U atom has a gap of about 0.3 eV, where the given order has none.", "Spin–orbit coupling takes the ground state's density of states at the Fermi level from 0.43 to 0.24 per eV per atom."]}, "run_times": {"this_property": ["HSE06 single point with band energies (13 atoms, 4×4×4 k-mesh, bands at 7 k-points, spin-polarised): 8.2 min on 16 vCPUs (Intel Xeon).", "HSE06 single point with band energies, 2 runs (13 atoms, 4×4×4 k-mesh, bands at 7 k-points, spin-polarised): 12 to 16 min each on 32 vCPUs (Intel Xeon).", "PBEsol+U single point, 6 runs (13 atoms, 2×2×2 k-mesh, spin-polarised): 33 s to 6.5 min each on 4 vCPUs (Intel Xeon), summing to 15 min.", "PBEsol+U search for the lowest filling of the orbitals (13 atoms, 2×2×2 k-mesh, spin-polarised, light settings): 24 min on 4 vCPUs (Intel Xeon).", "Together these used 20 vCPU-hours."]}}